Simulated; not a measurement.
{"material": "amorphous Al₀.₆Nb₀.₄O₁.₉ on GaN", "family": "amorphous insulators on GaN and silicon carbide", "design": {"channel": "GaN", "host": "Al", "guest": "Nb", "share": 0.4, "nitrogen": 0}, "what": "one cell of amorphous Al₀.₆Nb₀.₄O₁.₉", "formula": "Al23Nb15O72", "method": "Quenched from the melt with the learned potential PET-MAD, which also gave the vibrations, and relaxed with its cell in r²SCAN (our DFT code). The gap with vibrations is from one snapshot, so its difference from the gap at rest is noisy. A gap is at Γ. It passes over one filled level for every 20 anions, and up to as many empty ones that are spread over fewer than ten atoms. The number of empty levels that are passed over is 2 in r²SCAN, 2 in HSE06, and in dielectric-dependent PBE0 2 at rest and 4 in the snapshot. So those four gaps may not all end on the same level. With 2 empty levels passed over in each, and the same filled ones, the gaps would be 3.91, 5.04, 6.43 and 5.59 eV. Our DFT code is version 0.2.0, and VASP is version 6.6.1, in our patched build r10. PET-MAD gives forces in two ways, as the gradient of its energy and by a quicker direct prediction, which needn't agree with it. This cell was quenched with the gradient, and the glasses in the method's own check against measurements with the direct forces. The optical permittivity is from r²SCAN in VASP.", "check_against_measurements": {"summary": "Barriers for holes were compared with 18 photoemission values from three groups, mostly of simple oxides on GaN. A change of insulator within one group's values was 0.63 eV off, against 1.03 eV for predicting no change, but among the metal oxides alone it was hardly better than predicting no change. Barriers for electrons failed the same check (1.6 eV off, no better than no change), and oxynitrides, the interface's own dipole and the other properties are unchecked.", "properties": {"barrier for holes": {"bar": "missed, with an error in a change of 0.63 eV, where 0.5 was allowed and predicting no change gives 1.03", "least_change_taken_as_resolved": "0.65 eV"}}, "failed": {"barrier for electrons": "an error in a change of 1.63 eV, against a bar of 0.50 and 1.60 for predicting no change"}}, "known_limit": "Against 12 measured cases on GaN and SiC, ten of this method's conduction edges were within about 0.8 eV, as often high as low. MgO's was about 3 eV too low, and that of an oxide of Al and Ti 1.5 eV too high. So a change in the barrier for electrons between insulators was no better than predicting none.", "caveats": ["By our own rule, a cell is partly crystallised if its cations' strongest Bragg peak is over half a perfect crystal's. Glassy ones have 0.15 to 0.4 of it, and some lie between.", "The hybrid's gaps of these glasses can miss those of real films by about 2 eV either way. Silica's is 9.9 eV against a measured 8.9 (Afanas'ev and Stesmans, 2000), and MgO's barriers on GaN are 2.3 eV for holes and 0.1 for electrons, against a measured 1.2 and 2.8 (Supardan and colleagues, 2019)."], "quench_ps": 13.8, "partly_crystallised": false, "density_g_cm3": 3.32, "optical_permittivity_zz": 3.187, "gap_ev": {"r2scan": 3.905, "hse06": 5.041, "dielectric_dependent_pbe0": 6.432, "dielectric_dependent_pbe0_with_vibrations": 5.922}, "cations": {"Al": {"anions_around": 4.217, "median_bond_angstrom": 1.771}, "Nb": {"anions_around": 5.267, "median_bond_angstrom": 1.923}}, "largest_force_left_ev_angstrom": 0.021, "structure_from_learned_potential": {"lattice_angstrom": [[11.654, 0.0, 0.0], [0.0, 11.654, 0.0], [0.0, 0.0, 11.654]], "sites_fractional": [["Al", 0.8424, 0.8174, 0.0976], ["O", 0.729, 0.725, 0.0639], ["O", 0.8826, 0.7949, 0.2407], ["Al", 0.9873, 0.5018, 0.9755], ["O", 0.1149, 0.1982, 0.0641], ["O", 0.1055, 0.8862, 0.6219], ["O", 0.5079, 0.9424, 0.4735], ["Nb", 0.6841, 0.6885, 0.6469], ["O", 0.6885, 0.1984, 0.7457], ["O", 0.5978, 0.5795, 0.9512], ["O", 0.3253, 0.7992, 0.558], ["O", 0.1138, 0.1577, 0.4849], ["O", 0.647, 0.578, 0.5275], ["O", 0.3944, 0.456, 0.6308], ["Nb", 0.372, 0.4146, 0.4822], ["Al", 0.0594, 0.7584, 0.9233], ["O", 0.8278, 0.3589, 0.1862], ["O", 0.1002, 0.6096, 0.9431], ["Al", 0.9735, 0.1108, 0.464], ["Al", 0.1068, 0.1121, 0.9363], ["O", 0.2382, 0.0823, 0.6583], ["Al", 0.1024, 0.5704, 0.7799], ["Al", 0.02, 0.3119, 0.7781], ["O", 0.4325, 0.5523, 0.4202], ["Nb", 0.6693, 0.0067, 0.2215], ["O", 0.4872, 0.9692, 0.9121], ["O", 0.8862, 0.2434, 0.7693], ["O", 0.8807, 0.9062, 0.6933], ["O", 0.6192, 0.8359, 0.2331], ["Nb", 0.9983, 0.8422, 0.3362], ["Nb", 0.1537, 0.2899, 0.1859], ["O", 0.0993, 0.1885, 0.8064], ["O", 0.6275, 0.5839, 0.2622], ["O", 0.9437, 0.799, 0.9976], ["Al", 0.4706, 0.8646, 0.1795], ["Al", 0.5846, 0.4286, 0.9555], ["O", 0.2752, 0.3982, 0.1512], ["Nb", 0.5955, 0.5029, 0.3951], ["O", 0.0502, 0.5382, 0.6354], ["O", 0.3748, 0.819, 0.2953], ["O", 0.2171, 0.4269, 0.8935], ["Nb", 0.3639, 0.7283, 0.7105], ["Al", 0.894, 0.5169, 0.6057], ["O", 0.4107, 0.7505, 0.8716], ["O", 0.7378, 0.4132, 0.392], ["Al", 0.6495, 0.9539, 0.4998], ["Al", 0.2526, 0.1388, 0.4279], ["Nb", 0.5785, 0.0907, 0.8508], ["Nb", 0.3222, 0.9166, 0.9244], ["O", 0.4928, 0.7243, 0.1046], ["Al", 0.0884, 0.426, 0.5368], ["O", 0.3459, 0.2297, 0.5143], ["O", 0.5929, 0.3797, 0.0957], ["Nb", 0.3464, 0.4296, 0.7971], ["Al", 0.741, 0.6368, 0.9392], ["Al", 0.4689, 0.6575, 0.9736], ["O", 0.8544, 0.5548, 0.9782], ["Al", 0.3831, 0.8792, 0.4348], ["O", 0.9746, 0.9923, 0.3747], ["O", 0.718, 0.3695, 0.9169], ["O", 0.4891, 0.3891, 0.8487], ["O", 0.7494, 0.0203, 0.8538], ["O", 0.5155, 0.3598, 0.4136], ["O", 0.3076, 0.2888, 0.7447], ["O", 0.5144, 0.0116, 0.1889], ["O", 0.08, 0.3146, 0.6377], ["O", 0.5854, 0.1828, 0.97], ["O", 0.5081, 0.6813, 0.6756], ["O", 0.338, 0.8779, 0.0919], ["O", 0.7257, 0.0482, 0.5929], ["O", 0.9607, 0.1006, 0.6174], ["O", 0.3163, 0.8883, 0.7453], ["Nb", 0.9752, 0.7982, 0.6412], ["O", 0.076, 0.4392, 0.0802], ["O", 0.2481, 0.0529, 0.93], ["Nb", 0.2285, 0.5157, 0.0487], ["O", 0.9877, 0.763, 0.4723], ["O", 0.6897, 0.1658, 0.1966], ["O", 0.7199, 0.7, 0.8024], ["O", 0.2407, 0.6483, 0.137], ["O", 0.826, 0.1878, 0.0077], ["O", 0.2121, 0.4296, 0.4553], ["O", 0.7946, 0.4437, 0.6863], ["O", 0.7871, 0.9624, 0.0958], ["O", 0.2351, 0.1943, 0.2868], ["O", 0.135, 0.8269, 0.2581], ["O", 0.7169, 0.9946, 0.3705], ["O", 0.8727, 0.2064, 0.4071], ["Al", 0.2624, 0.7868, 0.1925], ["Al", 0.1065, 0.1602, 0.6473], ["O", 0.9472, 0.4438, 0.4744], ["O", 0.1884, 0.8288, 0.9309], ["O", 0.0333, 0.7156, 0.7749], ["O", 0.036, 0.3337, 0.2866], ["Al", 0.3579, 0.1763, 0.6595], ["O", 0.4748, 0.1203, 0.7306], ["Al", 0.8478, 0.0442, 0.9769], ["Al", 0.2476, 0.9364, 0.6099], ["Nb", 0.8765, 0.349, 0.3443], ["Al", 0.762, 0.3311, 0.7786], ["O", 0.2593, 0.6002, 0.7449], ["O", 0.6829, 0.8244, 0.5749], ["O", 0.8514, 0.6624, 0.6137], ["O", 0.2779, 0.9891, 0.4587], ["Al", 0.6273, 0.7001, 0.1715], ["O", 0.9863, 0.0269, 0.9338], ["O", 0.0088, 0.4486, 0.8339], ["Nb", 0.8172, 0.0881, 0.7113], ["Nb", 0.723, 0.2825, 0.0867], ["O", 0.3727, 0.543, 0.9669]]}, "structure_after_r2scan": {"lattice_angstrom": [[11.747, -0.124, -0.071], [-0.124, 11.863, 0.121], [-0.071, 0.121, 11.365]], "sites_fractional": [["Al", 0.8427, 0.82, 0.0895], ["O", 0.7264, 0.7298, 0.0616], ["O", 0.8868, 0.7966, 0.2352], ["Al", 0.977, 0.4979, 0.9814], ["O", 0.1201, 0.2011, 0.0672], ["O", 0.1047, 0.8914, 0.6245], ["O", 0.5109, 0.9418, 0.4737], ["Nb", 0.6877, 0.6829, 0.6406], ["O", 0.6865, 0.1937, 0.7397], ["O", 0.5965, 0.5779, 0.9568], ["O", 0.32, 0.8085, 0.5564], ["O", 0.1136, 0.1573, 0.485], ["O", 0.6436, 0.5682, 0.5299], ["O", 0.396, 0.4611, 0.6303], ["Nb", 0.371, 0.4174, 0.4772], ["Al", 0.0576, 0.7554, 0.9209], ["O", 0.8301, 0.3541, 0.1845], ["O", 0.089, 0.6091, 0.9518], ["Al", 0.9744, 0.1097, 0.4599], ["Al", 0.1098, 0.1113, 0.943], ["O", 0.2341, 0.0873, 0.6654], ["Al", 0.1078, 0.5612, 0.786], ["Al", 0.0148, 0.3102, 0.7811], ["O", 0.4347, 0.5464, 0.4082], ["Nb", 0.6717, 0.0015, 0.2188], ["O", 0.4867, 0.9698, 0.9115], ["O", 0.8827, 0.2382, 0.7665], ["O", 0.8815, 0.9012, 0.6954], ["O", 0.6202, 0.8318, 0.2377], ["Nb", 0.0011, 0.8485, 0.3316], ["Nb", 0.1548, 0.2961, 0.1871], ["O", 0.0946, 0.1898, 0.8116], ["O", 0.6327, 0.5799, 0.2597], ["O", 0.9377, 0.7965, 0.9845], ["Al", 0.4729, 0.8583, 0.1817], ["Al", 0.5886, 0.4288, 0.9554], ["O", 0.274, 0.4058, 0.1476], ["Nb", 0.6011, 0.4923, 0.3924], ["O", 0.0537, 0.531, 0.6386], ["O", 0.3737, 0.8197, 0.2996], ["O", 0.2021, 0.4563, 0.8711], ["Nb", 0.3693, 0.7358, 0.7071], ["Al", 0.8982, 0.5158, 0.6049], ["O", 0.4128, 0.7526, 0.8738], ["O", 0.739, 0.4082, 0.3913], ["Al", 0.6521, 0.9462, 0.4968], ["Al", 0.2533, 0.1464, 0.4329], ["Nb", 0.5787, 0.0905, 0.8512], ["Nb", 0.3207, 0.9165, 0.923], ["O", 0.4924, 0.7197, 0.1087], ["Al", 0.0886, 0.4249, 0.5355], ["O", 0.3415, 0.2377, 0.5226], ["O", 0.5966, 0.3723, 0.0969], ["Nb", 0.3472, 0.4394, 0.7932], ["Al", 0.7401, 0.6356, 0.9438], ["Al", 0.4685, 0.6547, 0.975], ["O", 0.8471, 0.5521, 0.9918], ["Al", 0.3816, 0.8887, 0.4356], ["O", 0.979, 0.9969, 0.3657], ["O", 0.715, 0.3657, 0.9112], ["O", 0.486, 0.3963, 0.8506], ["O", 0.7523, 0.0216, 0.8562], ["O", 0.5121, 0.3563, 0.4147], ["O", 0.3004, 0.2977, 0.7561], ["O", 0.5183, 0.0031, 0.1839], ["O", 0.0749, 0.3121, 0.6371], ["O", 0.5934, 0.1752, 0.9759], ["O", 0.5114, 0.69, 0.6706], ["O", 0.3413, 0.872, 0.091], ["O", 0.721, 0.0416, 0.5932], ["O", 0.9596, 0.0965, 0.6173], ["O", 0.3217, 0.895, 0.7451], ["Nb", 0.9765, 0.7994, 0.642], ["O", 0.0753, 0.4366, 0.0819], ["O", 0.2459, 0.0484, 0.9337], ["Nb", 0.2229, 0.5237, 0.0461], ["O", 0.9884, 0.768, 0.4704], ["O", 0.6931, 0.1595, 0.1993], ["O", 0.7214, 0.6912, 0.8], ["O", 0.2393, 0.6496, 0.1388], ["O", 0.8299, 0.1909, 0.007], ["O", 0.2117, 0.4305, 0.453], ["O", 0.7964, 0.4361, 0.6776], ["O", 0.7876, 0.9616, 0.0945], ["O", 0.2407, 0.2061, 0.2898], ["O", 0.1367, 0.8303, 0.2548], ["O", 0.7261, 0.9861, 0.3691], ["O", 0.8715, 0.205, 0.4109], ["Al", 0.2625, 0.7861, 0.1945], ["Al", 0.1027, 0.1611, 0.6502], ["O", 0.9495, 0.4471, 0.47], ["O", 0.1872, 0.8255, 0.9287], ["O", 0.0382, 0.7088, 0.771], ["O", 0.0365, 0.3287, 0.2911], ["Al", 0.3494, 0.1866, 0.6721], ["O", 0.4683, 0.135, 0.7415], ["Al", 0.8507, 0.0502, 0.9801], ["Al", 0.2459, 0.9439, 0.6126], ["Nb", 0.8786, 0.346, 0.3451], ["Al", 0.7608, 0.3249, 0.7721], ["O", 0.2657, 0.6121, 0.7352], ["O", 0.6907, 0.8161, 0.5627], ["O", 0.8542, 0.6575, 0.611], ["O", 0.2832, 0.9999, 0.4612], ["Al", 0.6285, 0.7005, 0.1739], ["O", 0.9892, 0.0275, 0.9496], ["O", 0.9942, 0.4417, 0.8404], ["Nb", 0.8156, 0.0857, 0.7093], ["Nb", 0.7222, 0.2758, 0.0855], ["O", 0.3681, 0.543, 0.9646]]}, "run_times": ["r²SCAN and HSE06 on the channel's crystal in our DFT code (4 atoms): 11 s on 16 vCPUs (Intel Xeon).", "melt and quench of the insulator on the channel with PET-MAD, 10 runs (293 atoms): 751 to 2,015 s each on 16 vCPUs (AMD EPYC, Intel Xeon).", "r²SCAN relaxation of the stack in our DFT code, 10 runs (383 atoms): 513 to 1,626 s each on 16 vCPUs (Intel Xeon).", "melt, quench and vibrations of the glass with PET-MAD, on its energy's gradient, 6 runs (110 atoms): 4,054 to 4,277 s each on 4 vCPUs (AMD EPYC).", "r²SCAN relaxation of the glass in our DFT code, 6 runs (110 atoms): 140 to 361 s each on 16 vCPUs (AMD EPYC, Intel Xeon).", "levels of the glass in our DFT code, once with HSE06 and twice with dielectric-dependent PBE0, 6 runs (110 atoms): 184 to 586 s each on 16 vCPUs (AMD EPYC, Intel Xeon)."]}